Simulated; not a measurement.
{"formula": "ZnV0.5Rh1.5O4", "space_group": "Fd-3m", "property": "random alloy", "of": {"alloy": "Zn(V1-xRhx)2O4", "x": 0.75}, "method": {"name": "r²SCAN+U (U = 1 eV on V) on a special quasirandom cell of 56 atoms, at 0 K and without the entropy of mixing; the gap is HSE06's without spin–orbit coupling, from that cell's highest filled level to its lowest empty one", "program": "The DFT code, and icet 4.0 for the arrangement", "known_error": "In our tests on seven magnetic oxides of Ti or V, HSE06's gap was 0.9 to 2.2 eV wider than the measured one."}, "notes": ["The gap is that of one small arrangement, whose outermost levels may lie on a few atoms, so it can differ in a larger cell.", "r²SCAN+U can choose the wrong magnetic order for an end member, or give one to a crystal that really has none.", "The cell holds only 4 V atoms, so it is a rough stand-in for a random alloy.", "The distances are means over each shared site's 6 nearest atoms.", "The formation energy is relative to hcp Zn, fcc Rh, V's fitted energy and O₂'s fitted energy.", "Our list of phases has no other structure of this formula, so none was compared."], "values": {"band_gap_eV": 2.62, "mixing_energy_meV_per_atom": -2.1, "interaction_parameter_eV_per_shared_site": -0.039, "formation_energy_eV_per_atom": -1.509, "net_spin_moment_μB_per_atom": 0.0, "mean_sizes_of_spin_moments_in_atomic_spheres_μB": {"V": 1.54}, "density_g_per_cm3": 6.71, "volume_Å3_per_atom": 10.92, "volume_above_vegards_law_percent": -0.1, "mean_nearest_neighbour_distances_Å": {"V–O": 2.03, "Rh–O": 2.05}}, "structure": {"origin_choice": 2, "cell": {"a": 8.489}, "sites": [["Zn", "8a", 0.125, 0.125, 0.125], [{"V": 0.25, "Rh": 0.75}, "16d", 0.5, 0.5, 0.5], ["O", "32e", 0.2596, 0.2596, 0.2596]], "relaxed_in": "r²SCAN+U", "starting_structure": "one between the relaxed ZnV2O4 and ZnRh2O4, both begun in the structure of ZnV2O4, which is a measured one from the Crystallography Open Database"}, "ground_state": {"method": "r²SCAN+U", "program": "dft", "energy_above_hull_meV_per_atom": 11}, "notes_on_the_results": {"notes": ["Among measured and predicted phases the hull is of ZnRh2O4 (Fd-3m), Zn2V2O7 (C2/c), RhVO4 (Cmcm) and Rh, and lies 13 meV per atom below the end members in this structure, from which the mixing energy is taken.", "The cell's spins were started in the antiferromagnetic order that was found for ZnV2O4, with its ions' orbitals filled as in the end members. No other start was tried, so a lower state may exist, and a real alloy's spins may be disordered. The mixing energy is taken from each end member's own lowest state, which for ZnRh2O4 has no moments.", "The search for the arrangement kept half of the Rh atoms on the sites of each direction of spin, as a random alloy has them on average.", "The structure is the supercell's average, in ZnV2O4's symmetry, and the atoms lie up to 0.08 Å from its sites. A learned potential took the relaxation's first steps, and DFT finished it."]}, "run_times": {"this_property": ["r²SCAN+U single point (14 atoms, 4×4×4 k-mesh, spin-polarised): 6 s on 4 vCPUs (AMD EPYC 9R45).", "r²SCAN+U search for the lowest filling of the orbitals, 3 runs (spin-polarised, light settings): from 15 s (28 atoms, 8 k-points) to 2.3 min (14 atoms, 16 k-points) on 4 vCPUs (Intel Xeon), summing to 4.6 min.", "r²SCAN+U single point, 15 runs: from 5 s (14 atoms, 4×4×4 k-mesh, light settings) to 64 s (14 atoms, 4×4×4 k-mesh, spin-polarised) on 4 vCPUs, summing to 6.3 min.", "r²SCAN+U single point, 2 runs (spin-polarised): 12 s (28 atoms, 32 k-points, light settings) and 20 min (56 atoms, 96 k-points) on 16 vCPUs.", "r²SCAN+U relaxation, 3 runs (14 atoms, 5×5×5 k-mesh, spin-polarised): from 17 s (3 steps) to 49 s (10 steps) on 4 vCPUs (Intel Xeon), summing to 1.8 min.", "r²SCAN+U relaxation, 2 runs (spin-polarised, 2 steps): 4 s (14 atoms, 288 k-points) and 4 s (28 atoms, 150 k-points) on one H100 GPU.", "r²SCAN+U relaxation, 2 runs (spin-polarised): 30 s (28 atoms, 36 k-points, 9 steps) and 11 min (56 atoms, 3×3×3 k-mesh, 6 steps) on 16 vCPUs (Intel Xeon).", "r²SCAN+U single point with band energies, 3 runs (28 atoms, 150 k-points, spin-polarised): from 41 s (bands at 10 k-points) to 87 s (bands at 54 k-points) on 4 vCPUs (AMD EPYC 9R45), summing to 2.9 min.", "r²SCAN+U single point with band energies, 2 runs (56 atoms, 96 k-points, spin-polarised): 10 min (bands at 96 k-points) and 17 min (bands at 14 k-points) on 16 vCPUs (Intel Xeon).", "The learned potential PET-MAD, first guess at the structure, which DFT may not use (28 atoms): 10 s on 4 vCPUs (Intel Xeon).", "r²SCAN single point, 4 runs: from 9 s (14 atoms, 6×6×6 k-mesh) to 40 s (28 atoms, 36 k-points, spin-polarised) on 4 vCPUs (AMD EPYC), summing to 96 s.", "r²SCAN relaxation, 2 runs (28 atoms, 36 k-points): 12 s (5 steps) and 13 s (6 steps) on 16 vCPUs (AMD EPYC).", "r²SCAN single point with band energies, 3 runs (14 atoms, 6×6×6 k-mesh): from 8 s (bands at 17 k-points) to 11 s (bands at 32 k-points) on 4 vCPUs (AMD EPYC), summing to 28 s.", "The learned potential PET-OMat, relaxations of the shaken end members, with the choice of their supercell (56 atoms): 21 s on 4 vCPUs (Intel Xeon).", "icet and the learned potential PET-OMat, search for a special quasirandom structure, and its relaxation to start DFT from, 2 runs (56 atoms): 26 to 56 s each on 4 vCPUs.", "HSE06 single point with band energies (56 atoms, 12 k-points, bands at 1 k-point, spin-polarised): 8.4 min on 32 vCPUs (Intel Xeon).", "Together these used 22 vCPU-hours and 8 s of an H100.", "Its runs, timed or not, include those on its pure end members."]}}